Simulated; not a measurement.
{"formula": "Mg6IrCu5", "space_group": "Cmmm", "property": "Bader charges", "method": {"name": "r²SCAN, with Bader's analysis of the density", "program": "our DFT code", "known_error": "In our tests on over 100 crystals, our DFT code's and VASP's mean charges of an element differed by 0.01 e in the median, and by about 0.3 e at most, in perchlorates, where our DFT code's match a calculation with all the electrons."}, "notes": ["Sites are numbered by element in the order of the structure's list, and are given only where an element's atoms differ by 0.05 e or more.", "A Bader charge is not an oxidation state: in a salt it's usually smaller, and in an alloy it also counts how the atoms share the space.", "Our own script averages the atoms' charges, and gives any maximum of the density on a bond between two like atoms of a non-metal or metalloid to those atoms.", "Electrons between the atoms, as in an electride, count as an atom's unless the density has a maximum there.", "The values leave out spin–orbit coupling."], "values": {"mean_charges_e": {"Mg": 1.57, "Ir": -2.69, "Cu": -1.34}, "charges_of_unlike_sites_e": {"Cu1": -1.24, "Cu2": -1.23, "Cu3": -1.51}, "mean_basin_volumes_Å3": {"Mg": 5.6, "Ir": 32.0, "Cu": 23.1}}, "structure": {"cell": {"a": 4.425, "b": 13.317, "c": 6.144}, "sites": [["Mg", "4k", 0, 0, 0.2493], ["Mg", "8n", 0, 0.3346, 0.2472], ["Ir", "2b", 0.5, 0, 0], ["Cu", "2c", 0.5, 0, 0.5], ["Cu", "4i", 0, 0.163, 0], ["Cu", "4j", 0, 0.1699, 0.5]], "relaxed_in": "r²SCAN", "starting_structure": "a calculated one from the Alexandria database"}, "ground_state": {"method": "r²SCAN", "program": "our DFT code", "energy_above_hull_meV_per_atom": 83, "magnetic_order": "none"}, "run_times": {"this_property": ["Our DFT code, r²SCAN single point with Bader charges (12 atoms, 480 k-points): 97 s on 4 vCPUs (Intel Xeon)."]}}